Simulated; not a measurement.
{"formula": "Ba2V2O7", "space_group": "P-1", "property": "effective masses", "method": {"name": "r²SCAN without spin–orbit coupling or phonons, as the bare bands' conductivity masses, averaged over each edge's carriers at 300 K", "program": "The DFT code and BoltzTraP2 26.3.1"}, "notes": ["A carrier's mass is the harmonic mean over directions.", "The distance to the next band is the least at one k-point, among the states within 0.1 eV of the edge.", "A density-of-states mass gives the effective density of states at 300 K, and can lie under the conductivity mass where a band isn't parabolic.", "Values are capped at 50 mₑ. A heavier mass is only rough, and the interpolation's noise can make it far too light.", "Coordinates of k are in the reciprocal axes of the conventional cell.", "The remaining notes are on the crystal's structure and ground state.", "A crystal with this formula and space group has been made, but this one began from another, predicted structure, and needn't have the same arrangement of atoms.", "In our tests on thirteen oxides of pentavalent V, the gap in r²SCAN was from 13% narrower than the measured one to 30% wider, and more often wider."], "caution": "Some of these results are doubtful; see the notes after them.", "values": {"electron_mass_mₑ": "over 50", "electron_masses_by_direction_mₑ": {"at 10° from the normal to the bc plane": 37, "at 22° from c": "over 50", "at 20° from the normal to the ac plane": "over 50"}, "electron_density_of_states_mass_mₑ": 18, "effective_density_of_conduction_states_at_300_K_per_cm3": 1.9e+21, "conduction_bottom_at": "zone-boundary point k = (0.5, 0.5, 0)", "distance_to_the_next_conduction_band_eV": 0.11, "hole_mass_mₑ": 5.6, "hole_masses_by_direction_mₑ": {"at 39° from the normal to the ac plane": 2.6, "at 19° from the normal to the bc plane": 9.1, "at 44° from c": 28}, "hole_density_of_states_mass_mₑ": 9.1, "effective_density_of_valence_states_at_300_K_per_cm3": 6.9e+20, "valence_top_at": "near k = (0.26, 0.3, 0.39)", "distance_to_the_next_valence_band_eV": 0.06}, "structure": {"cell": {"a": 7.105, "b": 7.378, "c": 7.632, "alpha": 89.06, "beta": 63.13, "gamma": 84.05}, "sites": [["Ba", "2i", 0.1986, 0.4334, 0.2257], ["Ba", "2i", 0.2591, 0.8558, 0.8059], ["V", "2i", 0.2126, 0.947, 0.3433], ["V", "2i", 0.3324, 0.339, 0.7347], ["O", "2i", 0.0357, 0.8978, 0.6071], ["O", "2i", 0.1516, 0.2315, 0.9286], ["O", "2i", 0.2174, 0.4335, 0.5983], ["O", "2i", 0.2221, 0.7986, 0.1799], ["O", "2i", 0.3699, 0.1104, 0.2334], ["O", "2i", 0.3984, 0.5082, 0.8406], ["O", "2i", 0.4453, 0.8187, 0.4017]], "relaxed_in": "r²SCAN", "starting_structure": "a guess, made by putting other elements into another crystal's structure, and relaxing or resizing it with learned potentials"}, "ground_state": {"method": "r²SCAN", "program": "dft", "energy_above_hull_meV_per_atom": 48, "magnetic_order": "none"}, "notes_on_the_results": {"notes": ["Electrons, whose edge lies at the zone-boundary point k = (0.5, 0.5, 0): 36.9 mₑ at 10° from the normal to the bc plane, 130 at 22° from c and 240 at 20° from the normal to the ac plane, with a harmonic mean of 77. Their density-of-states mass, with all bands and valleys, is 18.2 mₑ. At the edge's own wavevector, the next band lies 0.16 eV higher. Among the states within 0.1 eV of the edge, that vertical distance falls to about 0.11 eV.", "The remaining notes are on the crystal's structure and ground state.", "The crystal lies 48 meV per atom above another structure of this formula, one from the Materials Project in space group P-1 too but with its atoms arranged differently."], "on_the_method": {"known_error": "We have no test on bands as narrow as its electrons' and holes', whose masses depend strongly on the functional, and whose real carriers often hop as small polarons."}}, "run_times": {"this_property": ["r²SCAN single point with band energies, 5 runs (22 atoms, 36 k-points): from 15 s (bands at 182 k-points) to 28 s (bands at 293 k-points) on 16 vCPUs (AMD EPYC), summing to 1.8 min.", "r²SCAN single point with band energies (22 atoms, 36 k-points, bands at 1 k-point): 14 s on 4 vCPUs (AMD EPYC).", "BoltzTraP2, band interpolation and Boltzmann transport (22 atoms, 10 bands, 526 irreducible k-points): 9 s on 4 vCPUs (Intel Xeon).", "Together these used 31 vCPU-minutes."]}}